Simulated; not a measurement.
{"formula": "P", "space_group": "Cmce", "property": "dilute substitutional solute", "of": {"solute": "Mn"}, "method": {"name": "r²SCAN+rVV10 supercell, relaxed in a fixed cell and corrected for its strain", "program": "dft", "known_error": "In pure non-magnetic metals, plain r²SCAN missed 22 measured heats of solution by 0.13 eV on average and up to 0.5, 32 changes of volume by 0.6 Å³ and up to 3.8, with transition metals' the worst, and 18 bindings with a vacancy by 0.07 eV and up to 0.2, and all three heats at saturation were 0.3 to 0.7 eV too high."}, "notes": ["One atom of Mn took the place of one of P in a supercell of 48 atoms that repeats every 9.9 Å, and the atoms were relaxed in the fixed cell.", "No site between the atoms was calculated. Each relaxation kept its starting symmetry, so a lower form with less would have been missed. Zero-point motion and the entropy of vibrations are left out."], "caution": "Some of these results are doubtful; see the notes after them.", "values": {"replaces": "P", "heat_of_solution_from_its_element_eV": 0.68, "heat_of_solution_at_saturation_eV": 2.55, "change_of_volume_Å3_per_solute_atom": -1.3, "solute_moment_μB": 3.9}, "structure": {"cell": {"a": 3.302, "b": 10.695, "c": 4.467}, "sites": [["P", "8f", 0, 0.0991, 0.0851]], "relaxed_in": "r²SCAN+rVV10", "starting_structure": "a measured one from the Crystallography Open Database"}, "ground_state": {"method": "r²SCAN+rVV10", "program": "dft", "energy_above_hull_meV_per_atom": 0, "magnetic_order": "none"}, "notes_on_the_results": {"notes": ["Its heat of solution is 0.68 eV, counted from antiferromagnetic δ-Mn (space group Im-3m, lower in r²SCAN+rVV10 than its usual form). At saturation the heat is 2.55 eV, with a chemical potential, counted from the element at 0 K, of −1.87 eV for Mn, in equilibrium with solid MnP₄ from the Materials Project. The higher that is, the less dissolves.", "Relaxing moves the nearest atoms: 3 P by 0.02 Å inwards on average. By the cell's stress and the host's bulk modulus, each atom of Mn would shrink the crystal by 1.3 Å³, or 7% of a mean atom's volume. The Mn has a moment of 3.89 μB. A real solute's may fluctuate or be screened, which this calculation can't show, and its size and heat depend on it.", "Only the neutral solute was calculated. The host's bands only touch or overlap slightly, so the real crystal may have a gap, and a charged solute may then cost less.", "The remaining notes are on the crystal's structure and ground state.", "The ground state's bands, in r²SCAN+rVV10, touch or overlap only slightly, and that functional can close a real gap."]}, "run_times": {"this_property": ["Choice of a supercell: 2 s on 16 vCPUs (Intel Xeon).", "r²SCAN+rVV10 single point, 3 runs (4 atoms, 1,728 k-points): 8 to 9 s each on 4 vCPUs (AMD EPYC), summing to 26 s.", "r²SCAN+rVV10 single point, 2 runs (48 atoms, spin-polarised): 25 s (16 k-points) and 2.4 min (144 k-points) on 16 vCPUs (AMD EPYC).", "r²SCAN+rVV10 relaxation in a fixed cell, 3 runs (48 atoms, 16 k-points): from 16 s (5 steps) to 53 s (spin-polarised, 9 steps) on 16 vCPUs (AMD EPYC), summing to 1.7 min.", "Together these used 74 vCPU-minutes.", "Its runs, timed or not, include those on the perfect crystal, but not any shared ones behind its elements' energies and its competing phases."]}}